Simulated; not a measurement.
{"title": "HCl splitting its H–Cl bond, from starts over Ti and O, on bare rutile TiO₂(110)", "sort": "an etchant's dissociation", "process": "chemical etching, by neutral molecules or atoms in a vacuum, with no ions, light or solvent", "equation": "the surface + HCl(g) → Cl (on 1 Ti) + H (on 1 O)", "notation": "A star marks an atom that is bound to the rest of the solid, a dot a dangling bond, and (g) one molecule or atom in the gas.", "surface": "bare rutile TiO₂(110).", "molecules": ["HCl, hydrogen chloride"], "series": [{"series": "A molecule parts over two of the surface's atoms (the proton's relay: none; the surface: bare rutile TiO₂(110); the atoms to which its halves are drawn: Ti and O)", "what_changes": "the etchant", "here": "HCl"}, {"series": "A molecule parts over two of the surface's atoms (the etchant: HCl; the proton's relay: none; the atoms to which its halves are drawn: a cation and O)", "what_changes": "the surface and its site", "here": "bare rutile TiO₂(110); Ti and O"}, {"series": "A molecule parts over two of the surface's atoms (the etchant: HCl; the proton's relay: none; the surface: bare rutile TiO₂(110); the atoms to which its halves are drawn: Ti and O; the earlier steps' gas: HCl)", "what_changes": "the number of earlier steps on that atom", "here": "0"}], "method": {"slab": "The slab was cut from the bulk crystal, with 3 trilayers, of which the lowest is held. Its back has split water, which stands in for the crystal below. For this record DFT relaxed all but the 54 held atoms of the slab's 126 (Ti₃₆H₁₂O₇₈), in a periodic cell of 10.97 by 10.97 Å at 72° (1.15 nm²) that is 25 Å high.", "dft": "Plane-wave PAW DFT, with a cutoff of 540 eV (around which the plane waves fade out), a 2×2 mesh of k-points shifted from Γ by 0.5 and 0.5 of a step, Gaussian smearing of 0.01 eV and a dipole correction. Each gas is one molecule in a box, at the same cutoff. Structures were converged on r²SCAN+rVV10's own forces, to 0.03 eV/Å unless a doubt says otherwise, by our optimiser, in which a learned potential only chooses the next point. Each energy is then a single point with a search for lower electronic states, magnetic ones included. The values in HSE06-D3(BJ), rev-vdW-DF2, RPBE and ωB97M-V are such single points on r²SCAN+rVV10's structures, and not those methods' own minima or saddles. RPBE has no dispersion term, so can put a state that dispersion binds, as it does a large adsorbed molecule, far too high.", "search": "Paths were searched with the potential PET-MAD (PET-MAD-S 1.6, learned from r²SCAN without spin), with D3(BJ) added. From 2 choices of reacting atoms it relaxed 80 poses with the bonds half made, tried to climb from 2 of them to saddles, and drove the bonds from 10 other starts, and found 10 paths, repeats included. One of the lowest paths was then tried in DFT. A lower path, or another reaction altogether, may exist. Any barrier between the gas and the path's start wasn't searched for in DFT. Beside those counts, a second search from 22 new starts, with another learned potential, offered DFT one further path.", "zero_point_terms": "They are harmonic, from the vibrations of 11 atoms at and around the reacting bonds, with all the others held."}, "known_errors": ["This sort of step hasn't been checked against measurements. Where 17 saddles from the same search were set against experiments, mostly for small molecules on silicon and metals, r²SCAN+rVV10's energy from the gas was off by 0.38 eV on average (70% of their mean size), and too low in 16.", "In a random 44 steps with a whole barrier, a harder search from another seed moved that by a mean 0.04 eV (3%), and lowered no highest saddle by over 0.05 eV, but in two it found only a barrier 0.3 or 0.5 eV (5 or 48%) higher. Of eight with a partial or stray path, it lowered one by 1.05 eV (75% of those barriers' mean). Of 11 with no barrier, it gave a saddle in one. ", "Energies are electronic ones, extrapolated to no smearing, with no zero-point, thermal or entropy terms and no spin–orbit coupling. They hold for this slab and coverage, and the slab's size wasn't varied for this case."], "doubts": ["Some of these results are doubtful; see the notes after them."], "reacting_bonds": {"mechanism_searched": "The molecule's Cl is drawn towards Ti, but may end elsewhere. Its H is drawn towards O, but may end elsewhere.", "site_and_mechanism": "over two atoms that aren't bonded", "bonds_to_break": ["Cl127–H128"], "pairs_that_the_search_drew_together": ["Ti97–Cl127", "O124–H128"]}, "outcome": "No barrier was found along this path. DFT followed it downhill to the reacted state. It starts 0.25 eV below the reactants apart, with the gas's nearest atom 2.5 Å from one of the surface's.", "values": [{"quantity": "barrier from the path's start to its end", "definition": "No saddle was found, in r²SCAN+rVV10. The other methods didn't test that.", "eV": {"r²SCAN+rVV10": 0.0}}, {"quantity": "reaction energy", "definition": "The energy of the path's end less that of the reactants apart. It's negative where the step releases energy. The product is the minimum in which this path ends, and may not be the lowest.", "eV": {"r²SCAN+rVV10": -1.54, "HSE06-D3(BJ)": -1.61, "rev-vdW-DF2": -1.33, "RPBE": -0.72, "ωB97M-V": -1.56}, "agreement": "The slab's 4 methods with dispersion agree on the sign, and span 0.28 eV, or 18% of r²SCAN+rVV10's value. RPBE, without dispersion, has the same sign as r²SCAN+rVV10.", "zero_point_term_to_add_eV": {"r²SCAN+rVV10": 0.13}}], "notes": ["A separate search over sites and conformers found no product of this equation alone that lies more than 0.05 eV below this path's."], "states": {"about": "All of these are r²SCAN+rVV10's, unless a key names another method. An atom's number is its place in the cell, and a bonded neighbour is any atom within about 1.3 times the sum of the covalent radii, which at a saddle can be a mere contact. Energies count from the surface before the step, with any arriving gas far away. Stiff vibrations are the harmonic ones above 1300 cm⁻¹, of the atoms around the reacting bonds alone. A slab's gap and edges are those of the whole thin slab at its k-points, surface states and underside included, so they aren't the material's own. Those points omit Γ, so they can overstate even the slab's gap, and serve only to compare states. Where a molecule has no bound empty level, its LUMO is a state of its box. The dipole is the whole cell's, and is positive where its positive end is on top.", "in_order": [{"state": "the surface before the step", "is": "a minimum", "bonded_neighbours_Å": {"Ti97": "O85 1.80, O114 1.94, O109 1.94, O118 1.94, O117 1.94", "O124": "Ti105 1.82, Ti106 1.82"}, "bader_charges_e": {"Ti97": 2.33, "O124": -1.04}, "gap_eV": {"r²SCAN+rVV10": 2.38, "HSE06-D3(BJ)": 3.51}, "band_edges_from_the_vacuum_eV": {"r²SCAN+rVV10": {"highest_filled": -7.6, "lowest_empty": -5.22}, "HSE06-D3(BJ)": {"highest_filled": -8.34, "lowest_empty": -4.82}}, "dipole_e_Å": -0.52}, {"state": "the arriving gas", "is": "a molecule of HCl", "lengths_Å": {"Cl127–H128": 1.28}, "stiff_vibrations_per_cm": [2974], "bonded_neighbours_Å": {"Cl127": "H128 1.28", "H128": "Cl127 1.28"}, "bader_charges_e": {"Cl127": -0.29, "H128": 0.29}, "homo_lumo_gap_eV": {"r²SCAN+rVV10": 7.77, "HSE06-D3(BJ)": 8.29}}, {"state": "the path's start", "is": "no minimum, but the point from which DFT's free relaxation began, as the potential's search placed it", "energy_eV": -0.25, "lengths_Å": {"Cl127–H128": 1.28, "Ti97–Cl127": 4.38, "O124–H128": 2.49}}, {"state": "the path's end", "is": "a minimum", "energy_eV": -1.54, "lengths_Å": {"Cl127–H128": 2.43, "Ti97–Cl127": 2.27, "O124–H128": 0.97}, "stiff_vibrations_per_cm": [3651], "bonded_neighbours_Å": {"Ti97": "O109 1.95, O114 1.95, O118 1.96, O117 1.96, O85 2.17, Cl127 2.27", "O124": "H128 0.97, Ti106 2.01, Ti105 2.01", "Cl127": "Ti97 2.27", "H128": "O124 0.97"}, "bader_charges_e": {"Ti97": 2.32, "O124": -1.24, "Cl127": -0.57, "H128": 0.62, "sum over the atoms from the gas": 0.04}, "gap_eV": {"r²SCAN+rVV10": 2.42, "HSE06-D3(BJ)": 3.57}, "dipole_e_Å": -0.58, "other_bonds_since_the_reactants": "O85–Ti97 parted"}]}, "structures": {"about": "Positions in Å of the reacting groups and the atoms that hold them, with the vacuum along +z. The minima and saddles are r²SCAN+rVV10's. The slab is periodic in its plane, so two bonded atoms may be printed a cell apart.", "the path's start": "O85 3.33 10.45 12.86; Ti97 3.34 10.43 14.66; Ti105 4.06 6.95 15.02; Ti106 6.44 8.69 15.02; O109 3.81 12.29 14.97; O114 1.43 10.55 14.97; O117 2.87 8.58 14.95; O118 5.25 10.32 14.95; O124 5.25 7.83 16.09; Cl127 4.00 9.54 18.89; H128 4.70 8.58 18.41", "the path's end": "O85 3.33 10.45 12.86; Ti97 3.34 10.44 15.03; Ti105 3.97 6.88 14.89; Ti106 6.53 8.76 14.89; O109 3.81 12.32 14.92; O114 1.40 10.55 14.92; O117 2.85 8.55 14.86; O118 5.29 10.33 14.86; O124 5.22 7.87 16.11; Cl127 3.43 10.32 17.29; H128 4.83 8.40 16.82"}, "notes_on_the_results": {"doubts": ["Binding on this face swings with the number of layers. On the bare slab, split water is bound about 0.1 eV (8%) more strongly than the mean for six and seven layers, and NH₃ within 2% of it. The slab's highest filled level lies in its lower half, about 0.3 eV inside the upper half's gap."]}, "run_times": ["search for the step's paths with the learned potential PET-MAD and D3(BJ) (128 atoms): 1,368 s on 16 vCPUs (AMD EPYC).", "starts for a second search with the learned potential PET-MAD and D3(BJ) (128 atoms): 372 s on 8 vCPUs (AMD EPYC).", "searches for saddles and their ends with a learned potential, and not DFT (128 atoms): 7 s on one shared H100.", "single points on a second search's paths with the learned potential PET-MAD and D3(BJ) (128 atoms): 83 s on 4 vCPUs (AMD EPYC).", "r²SCAN+rVV10 relaxation, with the learned potential PET-MAD choosing the steps, 2 runs (126 to 128 atoms): 66 to 69 s each on 16 vCPUs (AMD EPYC).", "r²SCAN+rVV10 single point, with a search for lower electronic states, 4 runs (126 to 128 atoms): 152 to 350 s each on 16 vCPUs (AMD EPYC, Intel Xeon).", "r²SCAN+rVV10 relaxation of a molecule in the DFT code, with the learned potential PET-MAD choosing the steps (2 atoms): 11 s on 8 vCPUs (AMD EPYC).", "r²SCAN+rVV10 single point of a molecule in the DFT code, with a search for lower electronic states (2 atoms): 15 s on 8 vCPUs (AMD EPYC).", "r²SCAN+rVV10 search for saddles and their ends in the DFT code, with the learned potential PET-MAD choosing the steps (128 atoms): 699 s on 16 vCPUs (Intel Xeon).", "search for the lowest product with the learned potential PET-MAD and D3(BJ) (128 atoms): 986 s on 16 vCPUs (AMD EPYC).", "rev-vdW-DF2 single point of a molecule in the DFT code, with a search for lower electronic states (2 atoms): 12 s on 8 vCPUs (AMD EPYC).", "RPBE single point of a molecule in the DFT code, with a search for lower electronic states (2 atoms): 6 s on 8 vCPUs (AMD EPYC).", "HSE06-D3(BJ) single point of a molecule in the DFT code, with a search for lower electronic states (2 atoms): 14 s on 8 vCPUs (AMD EPYC).", "ωB97M-V single point of a molecule in the DFT code, with a search for lower electronic states (2 atoms): 33 s on 8 vCPUs (AMD EPYC).", "rev-vdW-DF2 single point, with a search for lower electronic states, 2 runs (126 to 128 atoms): 87 to 92 s each on 16 vCPUs (AMD EPYC).", "RPBE single point, with a search for lower electronic states, 2 runs (126 to 128 atoms): 103 to 186 s each on 16 vCPUs (AMD EPYC, Intel Xeon).", "HSE06-D3(BJ) single point, with a search for lower electronic states, 2 runs (126 to 128 atoms): 1,169 to 1,221 s each on 16 vCPUs (AMD EPYC).", "ωB97M-V single point, with a search for lower electronic states, 2 runs (126 to 128 atoms): 9,147 to 9,645 s each on 16 vCPUs (Intel Xeon).", "r²SCAN+rVV10 force constants by finite differences in the DFT code, 2 runs (126 to 128 atoms): 991 to 1,683 s each on 16 vCPUs (AMD EPYC, Intel Xeon).", "r²SCAN+rVV10 force constants by finite differences in the DFT code (2 atoms): 27 s on 8 vCPUs (AMD EPYC)."]}